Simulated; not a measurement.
{"material": "amorphous SiO₂/largely crystalline HfO₂ with an oxide layer of 50% Mg and 50% V, at 3.6×10¹⁴ cations/cm²", "family": "thinner and thicker dipole layers between amorphous silica and largely crystalline hafnia", "design": {"dopant": "V", "codopant": "Mg", "share": 50, "cations": 4}, "added_cations_1e14_per_cm2": {"Mg": 1.81, "V": 1.81}, "method": "Learned potentials made this structure. NEP89 quenched the two films, and PET-MAD relaxed them, and then, with every mass set to 25 u, melted the middle of the stack at 5000 K, held it at 3200 K for 4.5 ps, cooled it to 1400 K in 9 ps and then to 100 K, and relaxed it. r²SCAN at 500 eV (PAW, Γ point, dipole correction) then relaxed it for up to 12 steps, towards 0.12 eV/Å. Atoms tagged 0 stayed where the potentials put them, and those tagged 2 moved as one body. The undoped stacks' and crystalline oxides' values were calculated beforehand in the DFT code, with the same PAW files. A threshold shift is the vacuum step of a blank, which is the same stack with a layer of HfO₂, less this stack's. The blank's layer has as many cations as this one. What HSE06 adds to the blank is taken from a blank with eight. No cell was tested for whether bonds still join the silica to the hafnia.", "check_against_measurements": "At this dose the method failed its check. With La, Al and Y, mean shifts from the blank were 0.165 V off, where predicting no shift gives 0.166, though the three came out in the measured order. From the stack with no layer, which wasn't the check's zero, they were 0.05 V off. The measured values were interpolated or scaled from other doses, and the other elements and quantities are unchecked at this one. Measured with Mg alone, in other stacks: −0.2 V (Ritzenthaler et al., ICICDT 2015) and −0.5 V (Sato et al., VLSI Symposium 2008), both at unknown doses. No measured shift was compared for V.", "limits": "There is no silicon channel, gate metal or fixed charge, and the layer was put at the interface by hand. The potentials have no explicit long-range electrostatics. PET-MAD's energies favour large dipoles more than r²SCAN's do, so it probably exaggerates differences between layers. The slab's free faces can set its gap. The melt's height is fixed by an assumed volume for each oxide, which the added thickness mostly repeats.", "note": "This is one small glass. Its step scatters from glass to glass by 0.6 to 1.2 V, depending on the layer, so only the mean of many is a prediction. A state's shares are as the DFT code divides it among the atoms, and another division would give other shares.", "zero_of_the_shifts": "The blank only adds HfO₂ to HfO₂, which should shift nothing, yet its vacuum step lies 0.21 ± 0.05 V from that of the stack with no layer, for an unknown cause. So the zero of these shifts is unsure by about that much, and those from the blank were mostly more negative than the measured ones. This layer's mean shift is negative from the blank and positive from the stack with no layer, so the calculation doesn't show which way it moves a threshold.", "threshold_shift_of_all_cells_V": {"mean": -0.188, "standard_error": 0.069, "cells": 125, "mean_from_the_stack_with_no_layer": 0.022}, "r2SCAN": {"vacuum_step_hafnia_less_silica_eV": -0.469, "slab_gap_eV": 2.549, "highest_filled_state_shares": {"O": 0.95, "Si": 0.01, "Hf": 0.04, "Mg": 0.0, "V": 0.0}, "lowest_empty_state_shares": {"O": 0.27, "Si": 0.01, "Hf": 0.02, "Mg": 0.0, "V": 0.7}, "threshold_shift_V": -0.802, "largest_force_left_eV_per_angstrom": 0.118, "dopants": {"Mg": {"effective_coordination_number": 3.94, "oxygen_bond_angstrom": 2.036, "share_of_its_oxygens_on_Si": 0.38, "share_of_its_oxygens_on_Hf": 0.88}, "V": {"effective_coordination_number": 3.84, "oxygen_bond_angstrom": 1.72, "share_of_its_oxygens_on_Si": 0.25, "share_of_its_oxygens_on_Hf": 0.75}}, "Si_O_Si_bridges": 41, "oxygens_on_one_Si": 13, "O_O_bonds": 0}, "structure_from_the_learned_potentials": {"cell_angstrom": [10.5, 10.5, 28.0], "elements": "O O Si Si O O O O O Si O O O Si Si Si O O Si O Si O O Si O Si O Si O O O O O O O Si Si O Si O Si Si Si O O O Si Si O Si O O O O Si O O Si O O O O O O Si O O O O O Si O Hf O O O O Hf Hf Hf O O O O O Hf O Hf O Hf O O O O Hf Hf O O Hf O O O Hf Hf Hf O O O O Hf O O Hf O O Hf Hf O O O O O O O O Hf O Hf O O O O Hf O O O Hf Hf O Hf O O Hf O O Mg O O O O V Mg O V O", "tags": "01011100010100111110101100111011011000000010000101000001101110110101001122121222111121212111222212121112122211222112112212211112111212212221121211111111111", "positions_angstrom": [[4.548, 9.423, 6.39], [9.871, 3.394, 9.501], [1.286, 8.733, 9.0], [0.69, 2.503, 9.899], [1.921, 2.464, 14.449], [3.355, 0.802, 10.634], [8.358, 1.677, 8.561], [8.595, 7.397, 7.854], [8.01, 4.345, 7.666], [4.286, 6.657, 10.377], [7.079, 8.586, 5.901], [0.798, 1.41, 11.118], [4.397, 6.359, 8.778], [4.321, 5.8, 7.281], [6.243, 7.29, 12.239], [1.94, 0.23, 11.23], [8.952, 8.445, 10.365], [0.383, 10.266, 14.633], [8.749, 5.404, 11.666], [0.946, 1.65, 8.543], [9.383, 7.258, 9.297], [2.76, 8.645, 8.312], [5.897, 1.257, 9.788], [4.883, 0.574, 14.729], [8.089, 6.135, 5.675], [7.242, 4.876, 6.321], [6.812, 8.807, 11.906], [4.367, 1.807, 9.865], [2.201, 10.023, 12.642], [6.336, 0.711, 5.419], [3.142, 7.657, 14.938], [3.19, 5.617, 10.908], [6.229, 2.314, 7.458], [3.76, 4.269, 15.182], [3.074, 3.874, 12.729], [0.662, 1.818, 6.932], [0.393, 9.435, 6.325], [3.767, 2.085, 8.393], [6.037, 2.273, 5.86], [2.039, 2.406, 6.356], [8.977, 3.139, 8.13], [6.831, 1.205, 8.459], [9.931, 8.97, 14.608], [0.237, 0.528, 6.026], [6.647, 10.227, 7.838], [4.456, 2.57, 5.72], [3.451, 2.866, 6.975], [8.392, 8.45, 11.873], [1.895, 8.942, 5.883], [3.108, 4.042, 11.147], [9.952, 2.892, 6.847], [6.951, 3.549, 5.349], [3.434, 4.455, 7.257], [9.718, 8.455, 5.732], [8.378, 7.651, 6.267], [4.409, 3.238, 10.616], [1.809, 3.586, 10.305], [3.227, 8.516, 6.738], [3.902, 8.017, 11.196], [9.786, 5.15, 12.898], [8.724, 9.146, 15.675], [3.613, 6.975, 6.411], [4.534, 2.012, 14.014], [5.793, 6.381, 10.981], [6.135, 9.835, 6.34], [9.057, 5.904, 10.159], [0.512, 7.299, 9.176], [7.925, 6.781, 12.293], [0.296, 9.447, 7.938], [5.799, 5.492, 6.715], [3.339, 3.09, 14.107], [1.35, 9.509, 10.358], [1.405, 0.148, 21.121], [5.24, 8.902, 20.642], [5.401, 5.816, 16.888], [0.037, 0.152, 22.594], [1.067, 7.096, 18.94], [9.242, 1.898, 22.222], [1.404, 7.148, 21.12], [9.242, 8.896, 22.224], [2.835, 5.682, 17.404], [1.221, 0.217, 19.051], [6.775, 1.97, 17.134], [5.404, 7.209, 13.579], [5.285, 7.151, 22.6], [3.464, 8.574, 13.123], [8.097, 0.148, 22.65], [2.462, 10.433, 17.369], [2.517, 1.898, 20.838], [0.127, 5.221, 18.466], [6.152, 8.851, 16.806], [4.736, 9.866, 13.648], [0.038, 7.151, 22.595], [8.097, 3.648, 22.648], [3.989, 8.897, 22.225], [6.654, 7.148, 21.126], [0.511, 5.752, 16.576], [10.49, 5.404, 20.637], [0.242, 1.669, 14.997], [7.765, 1.898, 20.838], [3.396, 8.484, 17.553], [8.984, 6.776, 18.536], [5.416, 1.951, 18.569], [1.405, 3.648, 21.121], [5.131, 8.982, 18.516], [8.096, 7.147, 22.651], [5.285, 0.15, 22.599], [7.766, 5.399, 20.837], [4.113, 3.282, 17.755], [1.848, 7.328, 16.489], [7.768, 8.897, 20.838], [5.286, 3.65, 22.6], [3.989, 5.398, 22.226], [1.176, 1.516, 16.871], [9.274, 3.595, 18.057], [3.99, 1.897, 22.227], [7.556, 10.43, 16.738], [6.293, 7.298, 19.029], [10.49, 8.902, 20.638], [5.239, 5.403, 20.643], [0.274, 7.584, 14.801], [0.037, 3.649, 22.593], [2.844, 3.649, 22.648], [9.148, 10.374, 18.349], [9.742, 3.688, 14.978], [8.112, 3.276, 16.35], [7.863, 5.248, 16.489], [6.654, 0.147, 21.127], [4.021, 0.385, 18.55], [6.42, 0.478, 15.178], [7.355, 3.238, 14.352], [2.845, 0.148, 22.649], [7.154, 5.659, 18.281], [10.49, 1.903, 20.636], [2.518, 8.898, 20.834], [9.168, 1.48, 16.37], [9.241, 5.398, 22.223], [6.653, 3.648, 21.126], [5.238, 1.903, 20.642], [10.377, 1.725, 18.406], [6.554, 3.805, 18.994], [2.844, 7.148, 22.648], [10.058, 8.576, 18.62], [2.517, 5.398, 20.836], [7.959, 4.014, 11.805], [10.132, 5.686, 14.841], [1.108, 3.548, 19.005], [0.864, 8.972, 17.092], [3.732, 0.346, 15.858], [6.482, 0.083, 18.887], [8.712, 3.383, 13.391], [5.182, 7.541, 15.585], [9.418, 1.893, 13.233], [4.054, 4.716, 16.846], [9.334, 8.934, 13.034]]}, "structure_after_r2SCAN": {"cell_angstrom": [10.5, 10.5, 28.0], "elements": "O O Si Si O O O O O Si O O O Si Si Si O O Si O Si O O Si O Si O Si O O O O O O O Si Si O Si O Si Si Si O O O Si Si O Si O O O O Si O O Si O O O O O O Si O O O O O Si O Hf O O O O Hf Hf Hf O O O O O Hf O Hf O Hf O O O O Hf Hf O O Hf O O O Hf Hf Hf O O O O Hf O O Hf O O Hf Hf O O O O O O O O Hf O Hf O O O O Hf O O O Hf Hf O Hf O O Hf O O Mg O O O O V Mg O V O", "tags": "01011100010100111110101100111011011000000010000101000001101110110101001122121222111121212111222212121112122211222112112212211112111212212221121211111111111", "positions_angstrom": [[4.548, 9.423, 6.39], [9.849, 3.419, 9.493], [1.286, 8.733, 9.0], [0.682, 2.548, 9.864], [1.775, 2.535, 14.31], [3.342, 0.886, 10.664], [8.358, 1.677, 8.561], [8.595, 7.397, 7.854], [8.01, 4.345, 7.666], [4.244, 6.714, 10.346], [7.079, 8.586, 5.901], [0.785, 1.5, 11.109], [4.397, 6.359, 8.778], [4.321, 5.8, 7.281], [6.16, 7.428, 12.156], [1.91, 0.306, 11.207], [8.953, 8.524, 10.31], [0.219, 10.434, 14.54], [8.612, 5.524, 11.618], [0.946, 1.65, 8.543], [9.38, 7.305, 9.285], [2.76, 8.645, 8.312], [5.89, 1.291, 9.785], [4.77, 0.725, 14.566], [8.089, 6.135, 5.675], [7.242, 4.876, 6.321], [6.717, 8.921, 11.723], [4.366, 1.866, 9.875], [2.089, 10.086, 12.62], [6.336, 0.711, 5.419], [3.026, 7.776, 14.832], [3.108, 5.712, 10.852], [6.229, 2.314, 7.458], [3.542, 4.43, 15.012], [2.885, 3.936, 12.588], [0.662, 1.818, 6.932], [0.393, 9.435, 6.325], [3.767, 2.085, 8.393], [6.037, 2.273, 5.86], [2.039, 2.406, 6.356], [8.977, 3.139, 8.13], [6.831, 1.205, 8.459], [9.777, 9.134, 14.531], [0.237, 0.528, 6.026], [6.647, 10.227, 7.838], [4.456, 2.57, 5.72], [3.451, 2.866, 6.975], [8.303, 8.591, 11.78], [1.895, 8.942, 5.883], [3.062, 4.124, 11.03], [9.952, 2.892, 6.847], [6.951, 3.549, 5.349], [3.434, 4.455, 7.257], [9.718, 8.455, 5.732], [8.378, 7.651, 6.267], [4.399, 3.335, 10.559], [1.817, 3.647, 10.128], [3.227, 8.516, 6.738], [3.87, 8.099, 11.114], [9.628, 5.237, 12.844], [8.584, 9.288, 15.617], [3.613, 6.975, 6.411], [4.41, 2.169, 13.871], [5.737, 6.426, 10.966], [6.135, 9.835, 6.34], [9.001, 5.968, 10.126], [0.512, 7.299, 9.176], [7.848, 6.934, 12.238], [0.296, 9.447, 7.938], [5.799, 5.492, 6.715], [3.176, 3.199, 13.977], [1.346, 9.584, 10.311], [1.186, 0.336, 20.931], [5.02, 9.091, 20.452], [5.275, 5.927, 16.683], [-0.183, 0.34, 22.404], [0.882, 7.287, 18.735], [9.023, 2.086, 22.031], [1.185, 7.337, 20.93], [9.023, 9.085, 22.034], [2.713, 5.861, 17.267], [1.013, 0.379, 18.861], [6.568, 2.136, 16.952], [5.337, 7.37, 13.5], [5.066, 7.34, 22.41], [3.392, 8.671, 13.042], [7.877, 0.336, 22.459], [2.285, 10.628, 17.183], [2.298, 2.086, 20.647], [-0.072, 5.399, 18.306], [5.963, 9.032, 16.645], [4.642, 10.009, 13.492], [-0.182, 7.339, 22.404], [7.877, 3.837, 22.458], [3.77, 9.085, 22.035], [6.434, 7.337, 20.936], [0.388, 5.887, 16.432], [10.27, 5.592, 20.446], [0.063, 1.834, 14.874], [7.546, 2.087, 20.647], [3.203, 8.668, 17.404], [8.798, 6.978, 18.362], [5.216, 2.14, 18.389], [1.185, 3.837, 20.93], [4.929, 9.169, 18.349], [7.877, 7.336, 22.46], [5.066, 0.338, 22.408], [7.546, 5.588, 20.646], [3.903, 3.426, 17.542], [1.685, 7.494, 16.37], [7.548, 9.086, 20.648], [5.066, 3.838, 22.41], [3.77, 5.586, 22.036], [1.01, 1.722, 16.726], [9.064, 3.788, 17.937], [3.77, 2.085, 22.036], [7.358, 10.609, 16.613], [6.084, 7.47, 18.829], [10.271, 9.091, 20.447], [5.02, 5.591, 20.452], [0.094, 7.732, 14.681], [-0.183, 3.838, 22.402], [2.625, 3.837, 22.458], [8.943, 10.564, 18.216], [9.561, 3.824, 14.878], [7.918, 3.45, 16.235], [7.759, 5.447, 16.319], [6.435, 0.336, 20.936], [3.818, 0.577, 18.377], [6.316, 0.642, 14.992], [7.163, 3.407, 14.253], [2.625, 0.336, 22.458], [6.992, 5.854, 18.107], [10.27, 2.091, 20.445], [2.299, 9.087, 20.644], [8.992, 1.667, 16.265], [9.022, 5.586, 22.032], [6.434, 3.837, 20.936], [5.019, 2.092, 20.452], [10.187, 1.914, 18.247], [6.348, 3.992, 18.784], [2.624, 7.336, 22.457], [9.876, 8.785, 18.422], [2.298, 5.587, 20.645], [7.775, 4.164, 11.726], [9.875, 5.849, 14.79], [0.916, 3.735, 18.821], [0.693, 9.16, 16.902], [3.611, 0.494, 15.689], [6.277, 0.267, 18.698], [8.526, 3.513, 13.299], [5.059, 7.66, 15.482], [9.218, 2.021, 13.121], [3.888, 4.873, 16.665], [9.166, 9.142, 12.962]]}, "run_times": ["melt and quench of 2 cells with the learned potential PET-MAD, 64 runs (155 atoms): 1,816 to 5,618 s each on 4 vCPUs (AMD EPYC, Intel Xeon).", "r²SCAN relaxation, 128 runs (155 atoms): 90 to 798 s each on 16 vCPUs (AMD EPYC, Intel Xeon).", "HSE06 single point, 4 runs (155 atoms): 434 to 780 s each on 16 vCPUs (AMD EPYC)."]}